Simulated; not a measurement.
{"formula": "Fe2O(PO4)", "space_group": "C2/c", "property": "lattice thermal conductivity", "of": {"temperature_K": 300}, "method": {"name": "the phonons' Boltzmann equation with three-phonon, four-phonon and isotope scattering but none by spins, and wave-like tunnelling between branches, on forces from r²SCAN+U", "program": "The DFT code, phono3py 4.13 and FourPhonon 1.3, with our own scripts for the force constants", "known_error": "In our test of r²SCAN near 300 K on 44 crystals that are bonded in three dimensions, it lay typically 13% above single crystals' measured values and 50% above polycrystals', and one in ten was off by a factor of 2. None of those was a metal or a magnet, or held hydrogen."}, "notes": ["The conductivity is a mean over directions, for the perfect lattice as it is at 0 K, whether or not that survives to this temperature.", "The force constants were fitted to the forces in 86 randomly displaced supercells, with Born charges found by perturbation theory with PBEsol+U, on the crystal as relaxed in that, with a U of 3.5 eV on Fe.", "The forces are those of the antiferromagnetic state that was calculated, at 0 K. Heat that the spins carry is left out, and so is their scattering of phonons. That scattering would lower the lattice's part, above all where the spins are disordered. In our test at 300 K, MnF₂, MnO and MnTe, and NiO and Fe₂O₃ with a U, came out at 0.7 to 1.4 times their measured conductivities, but Cr₂O₃ at 3.4 times.", "The strongest bonds set the cubic forces' share, which says little of a loosely held atom.", "The carriers' medians are weighted by the heat that each mode carries, and that of the free path needn't be the product of the other two. These medians follow whichever modes still carry the heat, so more scattering can raise them.", "Branches are counted from the lowest at each wavevector.", "The phonons' mesh has 350 wavevectors, and a listed mode's share of the heat is that of all its equivalent wavevectors together. The modes nearest Γ also stand for the longer waves that the mesh misses, so their shares, and those of the lowest frequencies, depend on the mesh. The four-phonon rates are sampled at random, so the lifetime and share of a mode that is scattered mostly that way can be far off.", "Tunnelling between branches is in the conductivity, and is left out of the shares of the heat and of the medians.", "The grains' walls are taken to scatter every phonon. The values by axis within one grain have the bulk crystal's tunnelling.", "An element's sites are numbered in the order in which the structure lists them.", "The heat capacity and the diffusivity too are the vibrations' alone.", "Wavevectors q are in the reciprocal axes of the conventional cell.", "The remaining notes are on the crystal's structure and ground state.", "In our tests on oxides, the gap in r²SCAN with a U missed measured ones by 0.5 eV on average, and was about as often too wide as too narrow.", "r²SCAN+U can choose the wrong magnetic order, or give one to a crystal that really has none."], "values": {"conductivity_W_per_m_K": 4.2, "conductivity_by_axis_W_per_m_K": {"a": 4.9, "b": 4.5, "c": 3.9}, "principal_conductivities_W_per_m_K": [3.3, 4.5, 4.9], "isotopically_pure_conductivity_W_per_m_K": 4.2, "conductivity_in_100_nm_grains_W_per_m_K": 3.6, "conductivity_by_axis_within_one_100_nm_grain_W_per_m_K": {"a": 4.2, "b": 3.9, "c": 3.2}, "frequency_below_which_heat_is_carried_in_100_nm_grains_cm-1": {"50%": 106, "90%": 244}, "percent_of_heat_by_the_lowest_three_branches_in_100_nm_grains": 54, "lattice_thermal_diffusivity_mm2_per_s": 1.6, "isochoric_heat_capacity_MJ_per_m3_K": 2.59, "heat_carriers": {"median_free_path_nm": 8.7, "median_speed_km_per_s": 3.2, "median_lifetime_ps": 2.9, "percent_of_heat_capacity_that_carries_half_the_heat": 1.9}, "frequency_below_which_heat_is_carried_cm-1": {"50%": 89, "90%": 225}, "percent_of_heat_by_frequency_cm-1": {"0 to 50": 19, "50 to 100": 36, "100 to 150": 19, "150 to 200": 12, "200 to 250": 6, "250 to 300": 3, "300 to 350": 2, "over 350": 3}, "percent_of_heat_by_branch": {"1": 23, "2": 21, "3": 16, "4": 4, "5": 3, "6": 3, "7 to 48": 29}, "modes_that_carry_the_most_heat": [{"branch": 3, "at": "q = (0, 0, 1/7)", "equivalent_wavevectors": 2, "frequency_cm-1": 55, "speed_km_per_s": 6.8, "lifetime_ps": 13, "percent_of_heat": 3.6}, {"branch": 3, "at": "q = (0, 1/5, 0)", "equivalent_wavevectors": 2, "frequency_cm-1": 72, "speed_km_per_s": 7.8, "lifetime_ps": 6.0, "percent_of_heat": 2.6}, {"branch": 1, "at": "q = (1/5, 0, −1/7)", "equivalent_wavevectors": 2, "frequency_cm-1": 36, "speed_km_per_s": 4.0, "lifetime_ps": 23, "percent_of_heat": 2.6}, {"branch": 1, "at": "q = (0, 1/5, 1/7)", "equivalent_wavevectors": 4, "frequency_cm-1": 46, "speed_km_per_s": 3.6, "lifetime_ps": 13, "percent_of_heat": 2.0}, {"branch": 3, "at": "q = (1/5, 0, −1/7)", "equivalent_wavevectors": 2, "frequency_cm-1": 72, "speed_km_per_s": 7.5, "lifetime_ps": 4.9, "percent_of_heat": 1.9}, {"branch": 2, "at": "q = (1/5, 0, −1/7)", "equivalent_wavevectors": 2, "frequency_cm-1": 37, "speed_km_per_s": 3.9, "lifetime_ps": 17, "percent_of_heat": 1.8}, {"branch": 2, "at": "q = (0, 1/5, 1/7)", "equivalent_wavevectors": 4, "frequency_cm-1": 48, "speed_km_per_s": 4.0, "lifetime_ps": 9.5, "percent_of_heat": 1.8}, {"branch": 2, "at": "q = (0, 0, 1/7)", "equivalent_wavevectors": 2, "frequency_cm-1": 33, "speed_km_per_s": 4.1, "lifetime_ps": 18, "percent_of_heat": 1.7}], "heat_capacity_weighted_anharmonic_linewidth_percent_of_frequency": 3.0, "cubic_forces_at_classical_thermal_displacements_percent_of_harmonic": 15, "four_phonon_percent_of_heat_carrying_phonons_scattering": 17, "tunnelling_percent_of_conductivity": 16}, "structure": {"cell": {"a": 7.598, "b": 7.594, "c": 7.279, "beta": 121.05}, "sites": [["Fe", "4a", 0, 0, 0], ["Fe", "4c", 0.25, 0.25, 0], ["P", "4e", 0, 0.3753, 0.25], ["O", "4e", 0, 0.8872, 0.25], ["O", "8f", 0.0379, 0.2571, 0.1031], ["O", "8f", 0.1878, 0.4951, 0.3738]], "relaxed_in": "r²SCAN+U (U = 2.5 eV on Fe)", "starting_structure": "a measured one from the Crystallography Open Database"}, "ground_state": {"method": "r²SCAN+U", "program": "dft", "energy_above_hull_meV_per_atom": 2, "magnetic_order": "antiferromagnetic"}, "notes_on_the_results": {"notes": ["The direction of the lowest principal value lies 8° from the normal to a and b.", "The conductivity would be 23% higher without four-phonon scattering, and unchanged in the relaxation-time approximation.", "Our own correction for the longest sound waves, which phono3py's mesh samples poorly, gives 11% of the conductivity.", "Tunnelling isn't calculated again for the mean values without four-phonon scattering, with one isotope of each element and in grains, but is held at 0.67 W/(m K).", "By the fitted force constants, the lowest optical mode at Γ is 100 cm⁻¹, with 63% of its kinetic energy on O (31% on O3 and 30% on O2) and 35% on Fe (28% on Fe1); and the lowest mode of the waves that double the cell, at q = (0, 0, 1/2), is 76 cm⁻¹, with 50% of its kinetic energy on O (25% on O2 and 24% on O3), 37% on Fe (19% on Fe1 and 18% on Fe2) and 13% on P.", "A separate calculation of its harmonic spectrum, by frozen waves, found no imaginary mode at its own wavevectors."]}, "run_times": {"this_property": ["Drawing of randomly displaced supercells: 2 s on 4 vCPUs (AMD EPYC).", "r²SCAN+U single point, 90 runs (spin-polarised): from 82 s (48 atoms, 45 k-points) to 7.0 min (64 atoms, 36 k-points) on 16 vCPUs, summing to 4.3 h.", "PBEsol+U single point, 3 runs (16 atoms, spin-polarised): from 10 s (32 k-points, light settings) to 13 s (60 k-points) on 4 vCPUs (AMD EPYC), summing to 35 s.", "PBEsol+U single point (16 atoms, 256 k-points, spin-polarised): 25 s on 16 vCPUs (AMD EPYC).", "PBEsol+U relaxation, 2 runs (16 atoms, spin-polarised): 20 s (200 k-points, 2 steps) and 23 s (128 k-points, 8 steps) on 16 vCPUs (AMD EPYC).", "PBEsol+U search for the lowest filling of the orbitals (16 atoms, 18 k-points, spin-polarised, light settings): 12 s on 4 vCPUs (AMD EPYC).", "PBEsol+U single point with band energies, 4 runs (16 atoms, 200 k-points, spin-polarised): from 14 s (bands at 15 k-points) to 61 s (bands at 307 k-points) on 16 vCPUs (AMD EPYC), summing to 1.9 min.", "PBEsol+U DFPT permittivity and Born charges with their ground state (16 atoms, 200 k-points, 1,120-point k-mesh for the field's response in a reduced basis, spin-polarised): 6.8 min on 32 vCPUs (Intel Xeon).", "phono3py and FourPhonon, phonon Boltzmann transport with three-phonon scattering and randomly sampled four-phonon processes, after a fit of force constants to given forces (16 atoms, 350 three-phonon q-points): 4.8 min on 16 vCPUs (Intel Xeon).", "Together these used 74 vCPU-hours."]}}